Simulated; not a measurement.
{"formula": "CaCoO3", "space_group": "P-1", "property": "electric field gradients and quadrupole couplings", "method": {"name": "r²SCAN+U (U = 2.3 eV on Co)", "program": "dft", "known_error": "In our tests on 74 crystals, none a known magnet or with a U, 83 quadrupole couplings lay typically 10% from the measured ones, but small ones can be far off, and in four salts with nearly degenerate d orbitals Fe's Mössbauer splittings were mostly 1.6 to 3 times too large."}, "notes": ["The gradients are for atoms at rest. Vzz is the tensor's principal value of largest size. A coupling is the size of eQVzz/h, for the isotope's tabulated quadrupole moment Q (Stone, IAEA, INDC(NDS)-0833, 2021). A site's number counts its element's sites in the structure's order.", "The gradients are those of the magnetic state, whose order, uneven filling of the orbitals or slight distortion can give a site a gradient or an asymmetry that the structure's symmetry forbids. Where it makes a site's atoms differ, the largest is given. An NQR line leaves out the hyperfine field of that order, which would split it.", "The remaining notes are on the crystal's structure and ground state.", "In our tests on oxides, the gap in r²SCAN with a U missed measured ones by 0.5 eV on average, and was about as often too wide as too narrow.", "r²SCAN+U can choose the wrong magnetic order, or give one to a crystal that really has none."], "caution": "The crystal's structure or ground state is in some doubt; see the notes after the results.", "structure": {"cell": {"a": 4.842, "b": 5.177, "c": 5.26, "alpha": 117.68, "beta": 102.16, "gamma": 90.53}, "sites": [["Ca", "2i", 0.2172, 0.6735, 0.3493], ["Co", "1a", 0, 0, 0], ["Co", "1d", 0.5, 0, 0], ["O", "2i", 0.1986, 0.1097, 0.7969], ["O", "2i", 0.2073, 0.6861, 0.8866], ["O", "2i", 0.3354, 0.1903, 0.3112]], "relaxed_in": "r²SCAN+U (U = 2.3 eV on Co)", "starting_structure": "a calculated one from the Alexandria database"}, "values": {"sites": {"Ca": {"Vzz_1e21_V_per_m2": 2.35, "asymmetry": 0.72, "isotope": "43Ca", "quadrupole_coupling_size_MHz": 2.32, "highest_NQR_line_MHz": 0.469}, "Co1": {"Vzz_1e21_V_per_m2": -13.3, "asymmetry": 0.03, "Vzz_axis": "at 72° to its shortest bond (to O)", "isotope": "59Co", "quadrupole_coupling_size_MHz": 135, "highest_NQR_line_MHz": 28.9}, "Co2": {"Vzz_1e21_V_per_m2": -12.4, "asymmetry": 0.51, "Vzz_axis": "at 76° to its shortest bond (to O)", "isotope": "59Co", "quadrupole_coupling_size_MHz": 126, "highest_NQR_line_MHz": 26.2}, "O1": {"Vzz_1e21_V_per_m2": -9.23, "asymmetry": 0.11, "isotope": "17O", "quadrupole_coupling_size_MHz": 5.72, "highest_NQR_line_MHz": 1.71}, "O2": {"Vzz_1e21_V_per_m2": -9.03, "asymmetry": 0.07, "isotope": "17O", "quadrupole_coupling_size_MHz": 5.59, "highest_NQR_line_MHz": 1.68}, "O3": {"Vzz_1e21_V_per_m2": -7.67, "asymmetry": 0.13, "isotope": "17O", "quadrupole_coupling_size_MHz": 4.75, "highest_NQR_line_MHz": 1.42}}}, "ground_state": {"method": "r²SCAN+U", "program": "dft", "energy_above_hull_meV_per_atom": 100, "magnetic_order": "antiferromagnetic"}, "notes_on_the_results": {"notes": ["By Löwdin's projections, Co1's d orbitals hold 7.13 electrons, and dxy + dx²−y² − (dxz + dyz)/2 − dz² is −0.50, with z along the axis of Vzz; Co2's d orbitals hold 7.11 electrons, and dxy + dx²−y² − (dxz + dyz)/2 − dz² is −0.43, with z along the axis of Vzz. These counts move charge from anions to cations, so they compare only between sites with like neighbours, and to about 0.03 electron. A positive imbalance makes Vzz more positive, but uneven p orbitals, which aren't counted, often outweigh it.", "The remaining notes are on the crystal's structure and ground state.", "The electrons with a U may settle in several states, and this is the lowest that a search found in this cell."]}, "run_times": {"this_property": ["r²SCAN+U single point with electric field gradients (20 atoms, 189 k-points, spin-polarised): 67 s on 16 vCPUs (AMD EPYC).", "r²SCAN+U single point (20 atoms, 189 k-points, spin-polarised): 90 s on 16 vCPUs (AMD EPYC).", "Together these used 42 vCPU-minutes."]}}